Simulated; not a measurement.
{"formula": "Be2SeS", "space_group": "I-42d", "property": "second-order optical susceptibility", "method": {"name": "r²SCAN perturbation theory to third order, for the electrons at low frequency with the ions held", "program": "The DFT code, with our own scripts for the figures over directions", "known_error": "In our tests on 17 crystals with gaps over 1.5 eV in r²SCAN, a main entry was typically 15% from the one measured with infrared light and at worst 3 times it, in NaNO₂, and small entries were far rougher."}, "notes": ["The response has local fields but no excitons, and keeps r²SCAN's own gap, which is about 3.3 eV on its k-mesh, though a mesh can miss the band edges.", "d is half of χ⁽²⁾, in Voigt's notation with x, y and z along a, b and c. Symmetry, and Kleinman's at low frequency, gives the entries that aren't listed, and all change sign in the inverted crystal.", "A powder's d is Kurtz and Perry's root mean square over orientations, which ignores phase matching. The largest d is a size, without its sign.", "Miller's ratio is the powder's d over the cube of the mean linear susceptibility.", "A direction in square brackets is a lattice vector's.", "The remaining notes are on the crystal's structure and ground state.", "The gap in r²SCAN is typically 20 to 30% too narrow, by our tests."], "values": {"powder_d_pm_per_V": 2.55, "largest_d_with_pump_and_harmonic_polarised_alike_pm_per_V": 3.49, "light_polarised_for_that_d": "along [221]", "d_pm_per_V": {"d14": -3.02}, "refractive_indices_for_light_polarised": {"across c": 2.3, "along c": 2.3}, "miller_ratio_pm_per_V": 0.032}, "structure": {"cell": {"a": 5.015, "c": 10.022}, "sites": [["Be", "8d", 0.268, 0.25, 0.125], ["Se", "4a", 0, 0, 0], ["S", "4b", 0, 0, 0.5]], "relaxed_in": "r²SCAN", "starting_structure": "a calculated one from the Alexandria database"}, "ground_state": {"method": "r²SCAN", "program": "dft", "energy_above_hull_meV_per_atom": 10, "magnetic_order": "none"}, "run_times": {"this_property": ["r²SCAN DFPT Raman tensors and χ⁽²⁾ with their ground state (8 atoms, 3×3×3 k-mesh, 7×7×7 k-mesh for the density and further k-points of its own for the field's response): 26 s on 16 vCPUs (AMD EPYC)."]}}